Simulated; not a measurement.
{"formula": "Ba3Te2O9", "space_group": "P6_3/mmc", "property": "electric field gradients and quadrupole couplings", "method": {"name": "r²SCAN", "program": "dft", "known_error": "In our tests on 74 crystals, 83 quadrupole couplings of various elements lay typically 10% from the measured ones, and within 25% four times in five, though small ones can be far off."}, "notes": ["The gradients are for atoms at rest. Vzz is the tensor's principal value of largest size. A coupling is the size of eQVzz/h, for the isotope's tabulated quadrupole moment Q (Stone, IAEA, INDC(NDS)-0833, 2021). A site's number counts its element's sites in the structure's order.", "Spin–orbit coupling is left out, which can move the gradients at and beside Te. In our tests it moved some heavy elements' by next to nothing, and Bi's in Bi₂Se₃ by over half.", "The remaining notes are on the crystal's structure and ground state.", "The gap in r²SCAN is typically 20 to 30% too narrow, by our tests."], "values": {"sites": {"Ba1": {"Vzz_1e21_V_per_m2": -6.13, "asymmetry": 0.0, "isotope": "137Ba", "quadrupole_coupling_size_MHz": 35.0, "highest_NQR_line_MHz": 17.5}, "Ba2": {"Vzz_1e21_V_per_m2": 5.38, "asymmetry": 0.0, "isotope": "137Ba", "quadrupole_coupling_size_MHz": 30.7, "highest_NQR_line_MHz": 15.3}, "Te": {"Vzz_1e21_V_per_m2": 8.46, "asymmetry": 0.0}, "O1": {"Vzz_1e21_V_per_m2": -10.3, "asymmetry": 0.61, "Vzz_axis": "at right angles to c", "isotope": "17O", "quadrupole_coupling_size_MHz": 6.36, "highest_NQR_line_MHz": 1.8}, "O2": {"Vzz_1e21_V_per_m2": 12.7, "asymmetry": 0.23, "Vzz_axis": "towards a neighbouring Te", "isotope": "17O", "quadrupole_coupling_size_MHz": 7.89, "highest_NQR_line_MHz": 2.34}}}, "structure": {"cell": {"a": 5.88, "c": 14.359}, "sites": [["Ba", "2c", "1/3", "2/3", 0.25], ["Ba", "4f", "1/3", "2/3", 0.5608], ["Te", "4e", 0, 0, 0.1495], ["O", "6h", 0.8572, 0.7144, 0.25], ["O", "12k", 0.1634, 0.3268, 0.0911]], "relaxed_in": "r²SCAN", "starting_structure": "a measured one from the Crystallography Open Database"}, "ground_state": {"method": "r²SCAN", "program": "dft", "energy_above_hull_meV_per_atom": 0, "magnetic_order": "none"}, "notes_on_the_results": {"notes": ["By Löwdin's projections, O1's p orbital along the axis of Vzz holds 1.83 electrons, and the two across it 1.59 each on average; O2's p orbital along the axis of Vzz holds 1.45 electrons, and the two across it 1.79 each on average. These counts move charge from anions to cations, so they compare only between sites with like neighbours, and to about 0.03 electron. In our tests such counts followed large changes of a gradient, but not always those of about 10%."]}, "run_times": {"this_property": ["r²SCAN single point with electric field gradients (28 atoms, 147 k-points): 18 s on 4 vCPUs (AMD EPYC).", "r²SCAN single point (28 atoms, 147 k-points): 25 s on 4 vCPUs (AMD EPYC).", "Together these used 2.9 vCPU-minutes."]}}